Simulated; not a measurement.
{"formula": "CrF5", "space_group": "Pbcm", "property": "refractive index and optical absorption", "method": {"name": "r²SCAN+U+rVV10 by independent particles, moved to HSE06's gap, without excitons, local fields, phonons or spin–orbit coupling", "program": "dft", "known_error": "We have no test on magnets, and in our tests on 54 other crystals with direct gaps over 1.2 eV, it missed the refractive index measured below the gap by 3% on average."}, "notes": ["The onsets share the error of HSE06's gap. In our tests on 44 magnetic insulators of 3d metals, HSE06 missed the measured gap, mostly an edge of absorption, by 0.7 eV on average, and was usually too wide.", "Coordinates of k are in the reciprocal axes of the conventional cell.", "The remaining notes are on the crystal's structure and ground state.", "In our tests on five chlorides and bromides, the gap in r²SCAN with a U was up to 1.5 eV too narrow. We have tested no fluoride, whose gap may be several eV too narrow.", "r²SCAN+U+rVV10 can choose the wrong magnetic order, or give one to a crystal that really has none."], "caution": "Some of these results are doubtful; see the notes after them.", "values": {"refractive_index_at_long_wavelengths": 1.76, "electronic_permittivity": 3.1, "refractive_index_at_589_nm": 1.81, "refractive_index_at_589_nm_by_polarisation": {"along a": 1.89, "along b": 1.79, "along c": 1.74}, "birefringence_at_long_wavelengths": 0.133, "birefringence_at_589_nm": 0.153, "abbe_number": 21, "onset_of_direct_absorption_at_1_per_μm_eV": 3.46, "onset_above_band_gap_eV": 0.35, "onset_of_direct_absorption_at_10_per_μm_eV": 4.88, "direct_absorption_at_589_nm_per_μm": 0, "efficiency_of_an_ideal_solar_cell_0.5_μm_thick_by_direct_absorption_percent": 0.8}, "structure": {"cell": {"a": 7.473, "b": 7.51, "c": 5.499}, "sites": [["Cr", "4d", 0.2409, 0.0886, 0.25], ["F", "4c", 0.1511, 0.25, 0], ["F", "4d", 0.0243, 0.0217, 0.25], ["F", "4d", 0.4196, 0.2277, 0.25], ["F", "8e", 0.3141, 0.5506, 0.5253]], "relaxed_in": "r²SCAN+U+rVV10 (U = 1 eV on Cr)", "starting_structure": "a calculated one from the Materials Project"}, "ground_state": {"method": "r²SCAN+U+rVV10", "program": "dft", "energy_above_hull_meV_per_atom": 0, "magnetic_order": "antiferromagnetic"}, "notes_on_the_results": {"notes": ["Every transition is moved up by 2.04 eV, which makes the least direct gap 3.13 eV, as in HSE06. That is also its band gap, to within 0.02 eV.", "The transition across r²SCAN+U+rVV10's least direct gap, at a point near k = (0.38, 0.21, 0.5), is forbidden or nearly so: its Kane energy 2|p|²/m is under 0.01 eV. No transition at that point up to 3.0 eV higher has a mean Kane energy of 1 eV.", "Direct absorption that is under 1 per μm, but can still matter in a thick piece, begins at the least direct gap of 3.13 eV.", "Some polarisation reaches 1 per μm at 3.45 eV, and each has done so by 4.11 eV. But they don't all reach it at once until 4.56 eV. By axis, it is first reached at 3.45 eV along a, 3.45 eV along b and 4.10 eV along c.", "Up to 10 eV, the mean ε₂, smoothed, has 5 peaks, of which the lowest in energy and the most prominent are 0.32 at 3.5 eV, 4.6 at 5.4 eV, 4.2 at 6.4 eV and 5.2 at 9.4 eV.", "Sunlight (AM1.5G) offers 1.3 mA/cm² above the band gap of 3.11 eV, of which a film 500 nm thick on a mirror, with no reflection at its front, absorbs 0.3. With only the radiative loss of a perfect absorber with that gap, a film's efficiency would be 0.8%. That is as uncertain as the absorption near the edge.", "The shift exceeds the gap that it corrects, so the strength of the absorption near the edge is uncertain. Where that absorption is strong, the index is uncertain too, even at long wavelengths. In a magnet one shift for all transitions is crude, and those within an ion's own shell, which colour many such crystals, are missing. Local fields would lower the index and the absorption most for light polarised perpendicular to its chains."]}, "run_times": {"this_property": ["HSE06 single point with band energies (24 atoms, 36 k-points, bands at 2 k-points, spin-polarised): 4.4 min on 16 vCPUs (AMD EPYC).", "r²SCAN+U+rVV10 single point with independent-particle optics, 2 runs (24 atoms, 128 k-points, spin-polarised): 57 s (1 k-point for the optics, 51 empty bands) and 8.6 min (89 empty bands) on 16 vCPUs (AMD EPYC).", "Together these used 3.7 vCPU-hours."]}}